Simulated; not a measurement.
{"step": "cyclo[CCH2CH2CH(O)CHCH2CH2CH]* + O* → cyclo[CCH(O)CH2CH2CCHCH2CH2]* + OH*", "face": "Rh(111)", "about": "Part of a network of reactions for the thermal atomic layer deposition of Rh on itself. The slab was cut from the crystal at rev-vdW-DF2's lattice (a = 3.811 Å), and is 6.6 Å thick, with its lowest 50% of atoms held. In rev-vdW-DF2's tests of this slab with Cl, CO and an adatom, a finer k-mesh than the energies' moved an energy of adsorption by up to 0.01 eV (0.6%), a wider cell (where the site was the same) by 0.04 eV (2.1%), and more held layers by 0.06 eV (3.0%), where the percentages are of those energies' mean size. The clean slab has no moment in rev-vdW-DF2, but r²SCAN+rVV10 has a magnetic state that is 3 meV an atom lower, which isn't used.", "method": "Plane-wave PAW DFT in our DFT code. rev-vdW-DF2 made the structures and vibrations, from starts that learned potentials proposed, and r²SCAN+rVV10, optB88-vdW and RPBE are single points on those structures. optB88-vdW is close kin to rev-vdW-DF2, so their agreement shows little, and RPBE has no dispersion, so it binds large fragments too weakly. A star marks what is adsorbed. Each fragment is alone in its cell on a clean face, where a film that grows is crowded and rough. Energies are electronic, with no zero-point energy unless they say so. The slab is Rh100, with its lowest 50 atoms held, in a cell of 1.57 nm² by 25 Å, with a dipole correction. Its k-mesh is 2×2 shifted for structures and 3×3 for energies, which are extrapolated from a Gaussian smearing of 0.2 eV. Each energy had a search for lower electronic states. rev-vdW-DF2's also tested for a magnet, and the other methods have spin only where it found one. Wavenumbers are with the slab held still, so by the reduced mass the stretch of a bond to one of its atoms is too low, by up to about half where that atom is much the lighter. Reactants and products are each at their lowest found, and apart, from runs that aren't among those timed here. Atoms count as bonded within 1.22 times the sum of their covalent radii plus 0.1 Å, and hollows of different stacking aren't told apart.", "search": "The learned potential PET-MAD began 18 scans and 40 guesses with the bonds half made, and refined the lowest, which it also tried at 24 other places. Another learned potential climbed from 32 copies of the lowest tops. DFT tried 1 of the lowest paths, and a lower one may exist. Moves between sites and conformers are taken to be faster than the step. One calculator jumped between all these structures, which is the likely cause of any warning on its trajectory's energy.", "known_errors": ["Against 15 barriers of small molecules on Ru, Rh, Ir and NiAl, derived from measurements (three are those of functionals that match molecular beams, one of them RPBE), the mean absolute error was 0.41 eV (46% of the mean size) in rev-vdW-DF2, 0.50 (55%) in r²SCAN+rVV10, 0.35 (39%) in optB88-vdW and 0.16 (18%) in RPBE. On average rev-vdW-DF2 put the 7 from the gas 0.56 eV (77%) too low, the 5 splittings on the surface 0.29 eV (31%) too low and the 3 recombinations 0.28 eV (22%) too high. In rev-vdW-DF2, 29 differences between them of over 0.2 eV (0.87 on average) were 58% off, and 86% had the right sign. So rev-vdW-DF2 missed our pass mark (0.2 eV and 25%, with differences under 50% off and 85% right in sign). RPBE met it. Trends between faces are barely tested. No measured case had a halogen, a precursor or a large ligand, or was on Mo or a silicide.", "A random 162 steps were searched again on PET-MAD alone, about three times as hard and from another seed. In rev-vdW-DF2 its top was over 0.1 eV lower (about 14% of a typical barrier) in 24, and that much higher in 11. Only 10 of the lower ones were converged saddles that lead to the products, and those were at most 0.5 eV lower.", "As a test of the program alone, VASP made r²SCAN+rVV10 single points on the same structures for 1099 steps of smaller fragments without spin. Its barriers differed from our DFT code's by a mean 0.004 eV (0.6% of their mean size), and by at most 0.03."], "outcome": "The top is a saddle that was converged on DFT's forces, with a negative curvature along its mode. DFT relaxations from its two sides gave the structures before and after it. Those could stop at 0.05 eV/Å, so either may be a shelf and no true minimum.", "top_above_the_reactants_eV": {"rev-vdW-DF2": 1.11, "r²SCAN+rVV10": 1.21, "optB88-vdW": 1.18, "RPBE": 1.22, "range": "0.11 eV, 9% of their mean size (0.10 eV without RPBE)"}, "reaction_energy_eV": {"rev-vdW-DF2": -0.12, "r²SCAN+rVV10": -0.17, "optB88-vdW": -0.09, "RPBE": -0.01, "range": "0.16 eV, of values near zero (0.08 eV without RPBE)", "signs": "too near zero to tell"}, "rates": {"about": "By transition-state theory, at kT/h over the highest in free energy of the top and the two sides, with no tunnelling, diffusion or count of equivalent paths. Where two fragments meet, a constant is per site, and is to be multiplied by both coverages. The adsorbate's atoms vibrate harmonically on a rigid slab, with imaginary modes and those under 50 cm⁻¹ raised to that, which understates the entropy of what is loosely bound.", "°C": [200, 300, 400], "forward": {"rev-vdW-DF2_zero_point_change_to_the_top_eV": -0.14, "rev-vdW-DF2_prefactor_over_the_top_at_300_°C_per_s": "1.1e+13", "log10_rate_constant_per_s": {"rev-vdW-DF2": [2.6, 4.5, 5.8], "r²SCAN+rVV10": [1.5, 3.6, 5.1], "optB88-vdW": [1.9, 3.9, 5.3], "RPBE": [1.5, 3.6, 5.1], "range": [1.1, 0.9, 0.7], "range_without_RPBE": [1.1, 0.9, 0.7]}}, "backward": {"rev-vdW-DF2_zero_point_change_to_the_top_eV": -0.12, "rev-vdW-DF2_prefactor_over_the_top_at_300_°C_per_s": "6.1e+12", "log10_rate_constant_per_s": {"rev-vdW-DF2": [0.9, 3.0, 4.5], "r²SCAN+rVV10": [-0.7, 1.7, 3.4], "optB88-vdW": [0.6, 2.7, 4.2], "RPBE": [0.9, 3.0, 4.5], "range": [1.6, 1.3, 1.1], "range_without_RPBE": [1.6, 1.3, 1.1]}}}, "in_rev-vdW-DF2": {"apart": {"cyclo[CCH2CH2CH(O)CHCH2CH2CH]*": "O to 1 Rh; C to 2 Rh (×2); H to 1 Rh; C to 1 Rh", "O*": "O to 3 Rh", "OH*": "O to 3 Rh", "cyclo[CCH(O)CH2CH2CCHCH2CH2]*": "O to 1 Rh; C to 2 Rh (×2); H to 1 Rh; C to 1 Rh"}, "along_the_path": {"before": {"eV_against_the_top_on_the_structures_mesh": -0.87, "parting_C4–H5_Å": 1.12, "forming_H5–O21_Å": 2.5, "bonded": "O to 2 Rh; C to 1 Rh (×2); C to 2 Rh; O to 3 Rh"}, "top": {"eV_against_the_top_on_the_structures_mesh": 0.0, "parting_C4–H5_Å": 1.53, "forming_H5–O21_Å": 1.41, "bonded": "O to 1 Rh; C to 2 Rh (×2); H to 1 Rh; C to 1 Rh; O to 3 Rh"}, "after": {"eV_against_the_top_on_the_structures_mesh": -1.17, "parting_C4–H5_Å": 2.84, "forming_H5–O21_Å": 0.98, "bonded": "O to 1 Rh; C to 2 Rh (×2); H to 1 Rh; C to 1 Rh; O to 2 Rh"}}, "at_the_top": {"bonds_to_the_slab_Å": {"O1–Rh(s)": [1.97], "C4–Rh(s)": [2.1, 2.19], "H5–Rh(s)": [1.73], "C12–Rh(s)": [2.12], "C14–Rh(s)": [2.04, 2.08], "O21–Rh(s)": [2.04, 2.07, 2.23]}, "own_bonds_Å": {"O1–C2": 1.41, "C2–C4": 1.53, "C4–C6": 1.53, "C6–C9": 1.54, "C9–C12": 1.53, "C12–C14": 1.47, "C14–C15": 1.52, "C2–C18": 1.54, "C15–C18": 1.54}, "bader_charge_e": -1.24, "bader_charges_e": {"O1": -0.93, "C2": 0.54, "C4": -0.27, "C6": 0.01, "C9": 0.05, "C12": -0.08, "C14": -0.2, "C15": 0.04, "C18": 0.04, "O21": -0.82}, "work_function_eV": {"clean": 5.42, "with_it": 4.7}, "d_band_centre_of_the_bonded_atoms_when_clean_eV": -1.77, "largest_move_of_a_slab_atom_Å": 0.2, "wavenumbers_cm-1": "1487i 101 121 155 192 212 225 259 272 302 309 349 360 378 414 442 451 508 532 611 633 683 767 789 797 814 843 882 891 921 941 975 989 1017 1044 1061 1110 1129 1149 1163 1188 1213 1226 1244 1262 1263 1305 1309 1385 1404 1424 1438 1562 2541 2705 2782 2885 2892 2905 2907 2957 2960 2997", "structure_Å": "O1 0.00 0.00 2.03; C2 -0.98 0.73 2.71; H3 -1.44 0.03 3.45; C4 -2.11 1.26 1.83; H5 -3.03 0.04 1.74; C6 -3.21 2.04 2.57; H7 -4.17 2.04 1.97; H8 -3.53 1.46 3.47; C9 -2.93 3.50 2.99; H10 -2.50 3.52 4.01; H11 -3.89 4.03 3.06; C12 -1.98 4.29 2.09; H13 -1.83 5.30 2.50; C14 -0.72 3.63 1.70; C15 0.24 3.02 2.70; H16 1.17 2.67 2.18; H17 0.59 3.82 3.38; C18 -0.31 1.85 3.53; H19 0.53 1.39 4.08; H20 -1.02 2.21 4.29; O21 -4.12 -0.81 1.44; Rh(s) 0.10 -0.02 0.06; Rh(s) -2.58 0.04 0.07; Rh(s) -1.32 2.32 0.20; Rh(s) -2.66 4.67 0.12; Rh(s) 0.04 4.63 0.10; Rh(s) -5.39 -0.01 0.06; Rh(s) -4.01 -2.37 0.08"}}, "notes": ["Whatever has over nine atoms other than H is in a wider cell than the rest. Each energy is taken against its own cell's clean slab."], "run_times": ["a search for a fragment's poses with the learned potential PET-MAD (120 atoms): 648 s on 16 vCPUs (AMD EPYC).", "a search for a step's saddles with the learned potential PET-MAD (121 atoms): 2,798 s on 16 vCPUs (AMD EPYC).", "rev-vdW-DF2 search for a saddle and its ends in our DFT code, with the learned potential PET-MAD choosing the steps (121 atoms): 1,710 s on 16 vCPUs (Intel Xeon).", "rev-vdW-DF2 relaxation of a slab in our DFT code (100 atoms): 59 s on 16 vCPUs (AMD EPYC).", "rev-vdW-DF2 single point on a slab in our DFT code, with a search for lower electronic states, 3 runs (100 to 121 atoms): 37 to 1,042 s each on 16 vCPUs (AMD EPYC).", "r²SCAN+rVV10 single point on a slab in our DFT code, with a search for lower electronic states, 2 runs (100 to 121 atoms): 352 to 1,639 s each on 16 vCPUs (AMD EPYC, Intel Xeon).", "optB88-vdW single point on a slab in our DFT code, with a search for lower electronic states, 2 runs (100 to 121 atoms): 75 to 122 s each on 16 vCPUs (AMD EPYC).", "RPBE single point on a slab in our DFT code, with a search for lower electronic states, 2 runs (100 to 121 atoms): 57 to 188 s each on 16 vCPUs (AMD EPYC, Intel Xeon).", "searches for saddles and their ends with a learned potential, and not DFT (121 atoms): 6 s on one shared H100.", "rev-vdW-DF2 force constants of an adsorbate by finite differences in our DFT code, 4 runs (121 atoms): 1,080 to 2,337 s each on 16 vCPUs (AMD EPYC, Intel Xeon)."]}